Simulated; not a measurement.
{"material": "amorphous As₄₈In₁₇Se₃₅", "nominal_atomic_percent": {"As": 48.0, "In": 17.0, "Se": 35.0}, "how_its_cells_were_made": "A learned potential (a NEP) cooled 6 melts of about 100 atoms (starting temperature 1200 K) at 0.7 K/ps, under 0.3 GPa, and another, PET-MAD, annealed them. VASP, in r²SCAN+rVV10 without spin, then relaxed each glass's atoms and volume at 0 K. The melts were cooled under a load, which was chosen to bring six trial glasses near their measured densities. So fast a quench leaves more disorder than a real glass has, and the composition may really crystallise or unmix.", "cell": "Number 5 of 6. One cell's values scatter about the glass's.", "atoms_in_the_cell": {"As": 47, "In": 17, "Se": 34}, "structure": {"method": "A learned potential's quench, last relaxed in r²SCAN+rVV10 by our DFT code.", "cubic_cell_side_angstrom": 13.843, "positions_angstrom": {"As": [[9.27, 4.78, 9.57], [13.73, 3.2, 5.53], [7.79, 6.85, 3.57], [10.74, 3.7, 7.85], [5.54, 2.64, 9.28], [1.05, 11.26, 10.08], [12.14, 10.02, 13.17], [10.46, 11.23, 11.87], [3.14, 0.03, 7.15], [11.0, 10.45, 9.54], [9.46, 1.76, 1.53], [0.22, 8.46, 7.73], [0.41, 7.31, 0.42], [8.82, 13.79, 3.14], [10.74, 5.81, 1.75], [0.21, 12.07, 7.82], [7.74, 6.75, 0.01], [5.55, 0.39, 13.72], [5.98, 13.19, 2.06], [5.15, 11.94, 5.68], [12.46, 7.1, 10.8], [13.76, 0.71, 5.76], [4.67, 4.92, 9.84], [0.91, 0.63, 8.06], [2.27, 0.54, 4.88], [9.25, 7.78, 1.75], [9.39, 12.0, 1.4], [11.01, 4.07, 11.28], [4.49, 1.44, 11.22], [7.69, 13.34, 12.76], [11.95, 12.7, 8.98], [2.26, 3.08, 4.79], [12.53, 1.57, 13.46], [9.23, 4.78, 0.05], [4.53, 2.04, 7.03], [13.17, 9.34, 9.88], [9.29, 4.85, 3.58], [7.93, 3.65, 1.87], [10.65, 1.62, 11.75], [0.84, 6.06, 10.93], [9.18, 1.69, 7.91], [1.86, 7.78, 12.36], [8.54, 1.8, 13.06], [8.07, 2.63, 9.94], [11.98, 7.54, 13.16], [2.73, 3.65, 7.14], [1.83, 6.83, 8.73]], "In": [[10.98, 9.95, 1.72], [0.63, 4.85, 1.72], [8.12, 10.06, 12.43], [1.23, 0.7, 13.0], [1.84, 8.4, 2.51], [4.27, 12.04, 12.96], [5.31, 8.39, 7.89], [8.27, 10.29, 6.22], [12.98, 10.84, 4.4], [1.79, 12.4, 2.12], [12.47, 1.09, 2.35], [4.54, 5.42, 6.36], [5.88, 11.62, 9.59], [3.75, 6.23, 13.32], [7.01, 1.11, 5.0], [11.13, 8.07, 5.68], [3.97, 5.62, 2.94]], "Se": [[5.7, 5.02, 11.98], [3.11, 4.12, 0.95], [12.66, 3.59, 3.37], [8.61, 7.48, 5.78], [12.52, 3.39, 9.47], [2.34, 2.48, 11.44], [7.61, 9.62, 8.64], [7.61, 13.46, 10.35], [13.32, 12.8, 10.99], [10.8, 0.38, 4.37], [12.91, 12.2, 2.18], [5.51, 10.07, 11.75], [6.49, 10.39, 4.41], [4.02, 7.82, 5.74], [11.02, 10.7, 6.2], [3.45, 8.22, 9.81], [1.66, 11.87, 13.25], [7.55, 10.5, 1.16], [4.2, 10.83, 7.64], [8.07, 3.05, 6.28], [3.72, 13.21, 10.32], [6.32, 5.84, 8.32], [1.75, 10.5, 4.19], [5.09, 1.2, 3.3], [12.55, 6.67, 7.27], [5.76, 4.45, 4.31], [8.76, 7.57, 11.88], [12.38, 8.37, 3.4], [7.03, 13.02, 6.8], [13.32, 3.79, 13.33], [1.57, 6.19, 3.94], [4.29, 11.49, 2.01], [4.36, 7.88, 1.6], [1.45, 1.15, 1.83]]}}, "density": {"method": "The volume that VASP's r²SCAN+rVV10 gave after the learned potential's quench.", "known_error": "It was about 4% under the measured density in 32 chalcogenide glasses and films.", "g_per_cm3": 5.11}, "thermal_conductivity": {"method": "Calculated by the harmonic theory of Allen and Feldman, in r²SCAN+rVV10 without spin, by our plane-wave PAW DFT code. That relaxed the cell's atoms again at its volume, to 0.003 eV/Å, and found its force constants by perturbation theory, at 300 eV and Γ. They were interpolated to 4×4×4 wavevectors, with the long-ranged forces of the Born charges. A mode's diffusivity sums its couplings to the others by the heat flux, and we gave that sum's delta function a Gaussian's standard deviation of 0.45 meV, which is four spacings of the lower half of the modes. The modes have Bose–Einstein statistics, and the structure is frozen at every temperature. Anharmonicity, the long free paths of sound waves, any electrons' heat and a film's interfaces are left out.", "known_error": "It usually reads low, and it failed its check on changes. For about 35 chalcogenide glasses and films at room temperature, it gave a median of about 0.75 of the measured value, and 0.6 to 1.15 for eight in ten. Most bulk selenides read about 0.7, as did Ge₂Sb₂Te₅, the best-measured film, while one laboratory's films and two Te-rich glasses mostly read high. It followed the changes among bulk Ge–Ga–Se glasses, but among like tellurides it did worse than assuming none. Other temperatures are unchecked, and many such glasses soften or crystallise below 600 K.", "at_300_k_w_per_m_k": 0.17, "along_x_y_and_z_at_300_k_w_per_m_k": [0.156, 0.164, 0.189], "by_temperature_w_per_m_k": {"100 K": 0.152, "150 K": 0.162, "200 K": 0.166, "250 K": 0.168, "300 K": 0.17, "400 K": 0.171, "500 K": 0.171, "600 K": 0.172}}, "dielectric_response": {"method": "Perturbation theory in r²SCAN+rVV10 by our DFT code, on one shifted k-point, with the ions' part from the harmonic modes at Γ. One soft mode can dominate that part in a cell.", "known_error": "These weren't checked against measurements, and defect levels in a quenched cell's gap can inflate them. In 99 chalcogenide cells the electronic constant was a median 6% above that of a method in VASP, and the static one 9%. In this cell, the program warned that the k-points may be too few for this response.", "electronic_dielectric_constant": 11.2, "static_dielectric_constant": 17.9, "mean_born_charges_e": {"As": 0.29, "In": 3.2, "Se": -2.0}}, "run_times": ["r²SCAN+rVV10 relaxation, perturbation theory with a field and Allen–Feldman sums in our DFT code (98 atoms): 882 s on 16 vCPUs (AMD EPYC)."]}